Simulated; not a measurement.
{"material": "amorphous Al₀.₆Ti₀.₄O₁.₇ on GaN", "family": "amorphous insulators on GaN and silicon carbide", "design": {"channel": "GaN", "host": "Al", "guest": "Ti", "share": 0.4, "nitrogen": 0}, "what": "one periodic stack of amorphous Al₀.₆Ti₀.₄O₁.₇ and GaN(0001), with two interfaces", "formula": "Al26Ga120Ti17H18N120O82", "method": "Quenched from the melt with the learned potential PET-MAD, and partly relaxed in r²SCAN with the channel's inner planes held. The barriers use this stack's line-up, HSE06 edges for the channel, and dielectric-dependent PBE0 edges for the vibrating glass. The channel is two mirrored halves, whose backs are capped with hydrogen and face each other across a gap.", "check_against_measurements": {"summary": "Barriers for holes were compared with 18 photoemission values from three groups, mostly of simple oxides on GaN. A change of insulator within one group's values was 0.63 eV off, against 1.03 eV for predicting no change, but among the metal oxides alone it was hardly better than predicting no change. Barriers for electrons failed the same check (1.6 eV off, no better than no change), and oxynitrides, the interface's own dipole and the other properties are unchecked.", "properties": {"barrier for holes": {"bar": "missed, with an error in a change of 0.63 eV, where 0.5 was allowed and predicting no change gives 1.03", "least_change_taken_as_resolved": "0.65 eV"}}, "failed": {"barrier for electrons": "an error in a change of 1.63 eV, against a bar of 0.50 and 1.60 for predicting no change"}}, "known_limit": "Against 12 measured cases on GaN and SiC, ten of this method's conduction edges were within about 0.8 eV, as often high as low. MgO's was about 3 eV too low, and that of an oxide of Al and Ti 1.5 eV too high. So a change in the barrier for electrons between insulators was no better than predicting none.", "caveats": ["By our own rule, a cell is partly crystallised if its cations' strongest Bragg peak is over half a perfect crystal's. Glassy ones have 0.15 to 0.4 of it, and some lie between.", "The hybrid's gaps of these glasses can miss those of real films by about 2 eV either way. Silica's is 9.9 eV against a measured 8.9 (Afanas'ev and Stesmans, 2000), and MgO's barriers on GaN are 2.3 eV for holes and 0.1 for electrons, against a measured 1.2 and 2.8 (Supardan and colleagues, 2019)."], "why_null": "On GaN, this method put the conduction edge about 3 eV too low for MgO, and 1.5 eV too high for an oxide of Al and Ti, so it gives no barrier for electrons for insulators like those.", "against_photoemission": "This very pair wasn't compared. In the check's Al₀.₆₄Ti₀.₃₆O₁.₆₈ on GaN, the insulator's conduction edge over the channel's valence edge is 1.55 eV above one group's measured value, and the barrier for holes is 0.66 eV above one group's measured value. This design may miss by another amount.", "quench_ps": 14.1, "partly_crystallised": false, "strongest_bragg_peak_of_the_cations": 0.273, "barriers_ev": {"electrons": null, "holes": 1.486}, "r2scan_gap_at_one_k_point_ev": 2.155, "largest_force_left_ev_angstrom": 0.16, "structure_from_learned_potential": {"lattice_angstrom": [[9.567, 5.524, 0.0], [-9.567, 5.524, 0.0], [0.0, 0.0, 45.461]], "sites_fractional": [["Ga", 0.0016, 0.4993, 0.617], ["Ga", 0.1619, 0.8252, 0.6154], ["Ga", 0.0023, 0.9996, 0.6149], ["Ga", 0.1711, 0.3372, 0.6169], ["Ga", 0.3318, 0.6648, 0.6132], ["Ga", 0.3333, 0.1691, 0.6199], ["Ga", 0.5009, 0.5054, 0.6182], ["Ga", 0.6643, 0.8337, 0.6145], ["Ga", 0.4988, 0.0007, 0.6181], ["Ga", 0.6634, 0.3294, 0.6171], ["Ga", 0.8257, 0.6666, 0.6156], ["Ga", 0.844, 0.167, 0.6196], ["N", 0.1641, 0.6629, 0.6012], ["N", 0.3302, 0.9992, 0.6045], ["N", 0.1683, 0.1686, 0.6036], ["N", 0.3352, 0.499, 0.6016], ["N", 0.4987, 0.837, 0.6017], ["N", 0.499, 0.3359, 0.604], ["N", 0.6628, 0.6667, 0.6013], ["N", 0.8348, 0.9999, 0.603], ["N", 0.6724, 0.1639, 0.6046], ["N", 0.8319, 0.4995, 0.6047], ["N", 0.9973, 0.8309, 0.6018], ["N", 0.0017, 0.3333, 0.603], ["Ga", 0.1659, 0.6659, 0.559], ["Ga", 0.3334, 0.0005, 0.5608], ["Ga", 0.1679, 0.1676, 0.5603], ["Ga", 0.334, 0.4993, 0.5594], ["Ga", 0.4999, 0.8345, 0.5593], ["Ga", 0.4994, 0.3339, 0.5608], ["Ga", 0.6655, 0.666, 0.5592], ["Ga", 0.8337, 0.0008, 0.5599], ["Ga", 0.668, 0.1657, 0.5609], ["Ga", 0.8332, 0.4997, 0.5605], ["Ga", 0.9995, 0.8329, 0.5594], ["Ga", 0.0001, 0.333, 0.5602], ["N", 0.0, 0.5, 0.546], ["N", 0.1667, 0.8333, 0.546], ["N", 0.0, 0.0, 0.546], ["N", 0.1667, 0.3333, 0.546], ["N", 0.3333, 0.6667, 0.546], ["N", 0.3333, 0.1667, 0.546], ["N", 0.5, 0.5, 0.546], ["N", 0.6667, 0.8333, 0.546], ["N", 0.5, 0.0, 0.546], ["N", 0.6667, 0.3333, 0.546], ["N", 0.8333, 0.6667, 0.546], ["N", 0.8333, 0.1667, 0.546], ["Ga", 0.0, 0.5, 0.5029], ["Ga", 0.1667, 0.8333, 0.5029], ["Ga", 0.0, 0.0, 0.5029], ["Ga", 0.1667, 0.3333, 0.5029], ["Ga", 0.3333, 0.6667, 0.5029], ["Ga", 0.3333, 0.1667, 0.5029], ["Ga", 0.5, 0.5, 0.5029], ["Ga", 0.6667, 0.8333, 0.5029], ["Ga", 0.5, 0.0, 0.5029], ["Ga", 0.6667, 0.3333, 0.5029], ["Ga", 0.8333, 0.6667, 0.5029], ["Ga", 0.8333, 0.1667, 0.5029], ["N", 0.1667, 0.6667, 0.4888], ["N", 0.3333, 1.0, 0.4888], ["N", 0.1667, 0.1667, 0.4888], ["N", 0.3333, 0.5, 0.4888], ["N", 0.5, 0.8333, 0.4888], ["N", 0.5, 0.3333, 0.4888], ["N", 0.6667, 0.6667, 0.4888], ["N", 0.8333, 1.0, 0.4888], ["N", 0.6667, 0.1667, 0.4888], ["N", 0.8333, 0.5, 0.4888], ["N", 0.0, 0.8333, 0.4888], ["N", 1.0, 0.3333, 0.4888], ["Ga", 0.1667, 0.6667, 0.4458], ["Ga", 0.3333, 1.0, 0.4458], ["Ga", 0.1667, 0.1667, 0.4458], ["Ga", 0.3333, 0.5, 0.4458], ["Ga", 0.5, 0.8333, 0.4458], ["Ga", 0.5, 0.3333, 0.4458], ["Ga", 0.6667, 0.6667, 0.4458], ["Ga", 0.8333, 1.0, 0.4458], ["Ga", 0.6667, 0.1667, 0.4458], ["Ga", 0.8333, 0.5, 0.4458], ["Ga", 0.0, 0.8333, 0.4458], ["Ga", 1.0, 0.3333, 0.4458], ["N", 0.0, 0.5, 0.4317], ["N", 0.1667, 0.8333, 0.4317], ["N", 0.0, 0.0, 0.4317], ["N", 0.1667, 0.3333, 0.4317], ["N", 0.3333, 0.6667, 0.4317], ["N", 0.3333, 0.1667, 0.4317], ["N", 0.5, 0.5, 0.4317], ["N", 0.6667, 0.8333, 0.4317], ["N", 0.5, 0.0, 0.4317], ["N", 0.6667, 0.3333, 0.4317], ["N", 0.8333, 0.6667, 0.4317], ["N", 0.8333, 0.1667, 0.4317], ["Ga", 0.0, 0.5, 0.3887], ["Ga", 0.1667, 0.8333, 0.3887], ["Ga", 0.0, 0.0, 0.3887], ["Ga", 0.1667, 0.3333, 0.3887], ["Ga", 0.3333, 0.6667, 0.3887], ["Ga", 0.3333, 0.1667, 0.3887], ["Ga", 0.5, 0.5, 0.3887], ["Ga", 0.6667, 0.8333, 0.3887], ["Ga", 0.5, 0.0, 0.3887], ["Ga", 0.6667, 0.3333, 0.3887], ["Ga", 0.8333, 0.6667, 0.3887], ["Ga", 0.8333, 0.1667, 0.3887], ["N", 0.1667, 0.6667, 0.3746], ["N", 0.3333, 1.0, 0.3746], ["N", 0.1667, 0.1667, 0.3746], ["N", 0.3333, 0.5, 0.3746], ["N", 0.5, 0.8333, 0.3746], ["N", 0.5, 0.3333, 0.3746], ["N", 0.6667, 0.6667, 0.3746], ["N", 0.8333, 1.0, 0.3746], ["N", 0.6667, 0.1667, 0.3746], ["N", 0.8333, 0.5, 0.3746], ["N", 0.0, 0.8333, 0.3746], ["N", 1.0, 0.3333, 0.3746], ["H", 0.3333, 1.0, 0.3521], ["H", 0.1667, 0.1667, 0.3521], ["H", 0.3333, 0.5, 0.3521], ["H", 0.5, 0.8333, 0.3521], ["H", 0.6667, 0.6667, 0.3521], ["H", 0.6667, 0.1667, 0.3521], ["H", 0.8333, 0.5, 0.3521], ["H", 0.0, 0.8333, 0.3521], ["H", 1.0, 0.3333, 0.3521], ["Ga", 0.996, 0.4996, 0.9999], ["Ga", 0.1715, 0.834, 0.0023], ["Ga", 0.0069, 0.0039, 0.9986], ["Ga", 0.1644, 0.331, 0.0005], ["Ga", 0.3307, 0.6585, 0.9988], ["Ga", 0.3393, 0.1664, 0.9994], ["Ga", 0.4958, 0.4947, 0.0018], ["Ga", 0.6684, 0.8307, 0.999], ["Ga", 0.5024, 0.9991, 0.0029], ["Ga", 0.6679, 0.3333, 0.0006], ["Ga", 0.8333, 0.6702, 0.9997], ["Ga", 0.8326, 0.1653, 0.0007], ["N", 0.1682, 0.6653, 0.014], ["N", 0.3367, 0.0006, 0.0155], ["N", 0.172, 0.1679, 0.0135], ["N", 0.3302, 0.4955, 0.0151], ["N", 0.4989, 0.827, 0.0135], ["N", 0.5007, 0.3316, 0.0151], ["N", 0.6638, 0.664, 0.0138], ["N", 0.837, 0.9973, 0.0132], ["N", 0.668, 0.1672, 0.0152], ["N", 0.8325, 0.5037, 0.014], ["N", 0.0033, 0.8355, 0.0142], ["N", 0.9978, 0.3314, 0.0144], ["Ga", 0.1672, 0.6662, 0.0569], ["Ga", 0.3337, 0.0006, 0.0578], ["Ga", 0.1676, 0.1668, 0.0567], ["Ga", 0.3328, 0.4995, 0.0575], ["Ga", 0.4996, 0.8315, 0.0568], ["Ga", 0.4999, 0.3327, 0.0574], ["Ga", 0.6665, 0.6665, 0.0569], ["Ga", 0.8341, 0.9994, 0.0566], ["Ga", 0.6672, 0.1673, 0.0577], ["Ga", 0.8334, 0.5008, 0.0569], ["Ga", 0.0002, 0.8339, 0.057], ["Ga", 0.9997, 0.3331, 0.0571], ["N", 0.0, 0.5, 0.0712], ["N", 0.1667, 0.8333, 0.0712], ["N", 0.0, 0.0, 0.0712], ["N", 0.1667, 0.3333, 0.0712], ["N", 0.3333, 0.6667, 0.0712], ["N", 0.3333, 0.1667, 0.0712], ["N", 0.5, 0.5, 0.0712], ["N", 0.6667, 0.8333, 0.0712], ["N", 0.5, 0.0, 0.0712], ["N", 0.6667, 0.3333, 0.0712], ["N", 0.8333, 0.6667, 0.0712], ["N", 0.8333, 0.1667, 0.0712], ["Ga", 0.0, 0.5, 0.1143], ["Ga", 0.1667, 0.8333, 0.1143], ["Ga", 0.0, 0.0, 0.1143], ["Ga", 0.1667, 0.3333, 0.1143], ["Ga", 0.3333, 0.6667, 0.1143], ["Ga", 0.3333, 0.1667, 0.1143], ["Ga", 0.5, 0.5, 0.1143], ["Ga", 0.6667, 0.8333, 0.1143], ["Ga", 0.5, 0.0, 0.1143], ["Ga", 0.6667, 0.3333, 0.1143], ["Ga", 0.8333, 0.6667, 0.1143], ["Ga", 0.8333, 0.1667, 0.1143], ["N", 0.1667, 0.6667, 0.1283], ["N", 0.3333, 1.0, 0.1283], ["N", 0.1667, 0.1667, 0.1283], ["N", 0.3333, 0.5, 0.1283], ["N", 0.5, 0.8333, 0.1283], ["N", 0.5, 0.3333, 0.1283], ["N", 0.6667, 0.6667, 0.1283], ["N", 0.8333, 1.0, 0.1283], ["N", 0.6667, 0.1667, 0.1283], ["N", 0.8333, 0.5, 0.1283], ["N", 0.0, 0.8333, 0.1283], ["N", 1.0, 0.3333, 0.1283], ["Ga", 0.1667, 0.6667, 0.1714], ["Ga", 0.3333, 1.0, 0.1714], ["Ga", 0.1667, 0.1667, 0.1714], ["Ga", 0.3333, 0.5, 0.1714], ["Ga", 0.5, 0.8333, 0.1714], ["Ga", 0.5, 0.3333, 0.1714], ["Ga", 0.6667, 0.6667, 0.1714], ["Ga", 0.8333, 1.0, 0.1714], ["Ga", 0.6667, 0.1667, 0.1714], ["Ga", 0.8333, 0.5, 0.1714], ["Ga", 0.0, 0.8333, 0.1714], ["Ga", 1.0, 0.3333, 0.1714], ["N", 0.0, 0.5, 0.1855], ["N", 0.1667, 0.8333, 0.1855], ["N", 0.0, 0.0, 0.1855], ["N", 0.1667, 0.3333, 0.1855], ["N", 0.3333, 0.6667, 0.1855], ["N", 0.3333, 0.1667, 0.1855], ["N", 0.5, 0.5, 0.1855], ["N", 0.6667, 0.8333, 0.1855], ["N", 0.5, 0.0, 0.1855], ["N", 0.6667, 0.3333, 0.1855], ["N", 0.8333, 0.6667, 0.1855], ["N", 0.8333, 0.1667, 0.1855], ["Ga", 0.0, 0.5, 0.2285], ["Ga", 0.1667, 0.8333, 0.2285], ["Ga", 0.0, 0.0, 0.2285], ["Ga", 0.1667, 0.3333, 0.2285], ["Ga", 0.3333, 0.6667, 0.2285], ["Ga", 0.3333, 0.1667, 0.2285], ["Ga", 0.5, 0.5, 0.2285], ["Ga", 0.6667, 0.8333, 0.2285], ["Ga", 0.5, 0.0, 0.2285], ["Ga", 0.6667, 0.3333, 0.2285], ["Ga", 0.8333, 0.6667, 0.2285], ["Ga", 0.8333, 0.1667, 0.2285], ["N", 0.1667, 0.6667, 0.2426], ["N", 0.3333, 1.0, 0.2426], ["N", 0.1667, 0.1667, 0.2426], ["N", 0.3333, 0.5, 0.2426], ["N", 0.5, 0.8333, 0.2426], ["N", 0.5, 0.3333, 0.2426], ["N", 0.6667, 0.6667, 0.2426], ["N", 0.8333, 1.0, 0.2426], ["N", 0.6667, 0.1667, 0.2426], ["N", 0.8333, 0.5, 0.2426], ["N", 0.0, 0.8333, 0.2426], ["N", 1.0, 0.3333, 0.2426], ["H", 0.3333, 1.0, 0.265], ["H", 0.1667, 0.1667, 0.265], ["H", 0.3333, 0.5, 0.265], ["H", 0.5, 0.8333, 0.265], ["H", 0.6667, 0.6667, 0.265], ["H", 0.6667, 0.1667, 0.265], ["H", 0.8333, 0.5, 0.265], ["H", 0.0, 0.8333, 0.265], ["H", 1.0, 0.3333, 0.265], ["O", 0.4762, 0.7119, 0.6988], ["O", 0.7905, 0.1278, 0.9615], ["O", 0.6452, 0.8375, 0.6549], ["O", 0.3469, 0.0803, 0.7098], ["Ti", 0.34, 0.9036, 0.8742], ["O", 0.5082, 0.6391, 0.9152], ["Ti", 0.0735, 0.6316, 0.6865], ["Al", 0.2861, 0.917, 0.7289], ["O", 0.6718, 0.6015, 0.7085], ["O", 0.8055, 0.5145, 0.7552], ["O", 0.5069, 0.2493, 0.9049], ["O", 0.34, 0.671, 0.6531], ["O", 0.0151, 0.7673, 0.9144], ["O", 0.5076, 0.2419, 0.8032], ["Ti", 0.4575, 0.7185, 0.8456], ["O", 0.8542, 0.1385, 0.8059], ["Al", 0.2744, 0.1903, 0.6937], ["Ti", 0.8434, 0.6475, 0.7277], ["O", 0.2032, 0.5239, 0.7], ["O", 0.6745, 0.1469, 0.7007], ["O", 0.3216, 0.7264, 0.8744], ["O", 0.0941, 0.1477, 0.7031], ["O", 0.1559, 0.9003, 0.753], ["Al", 0.1206, 0.4698, 0.9459], ["Ti", 0.3648, 0.4994, 0.9318], ["O", 0.1782, 0.3306, 0.7556], ["O", 0.7997, 0.0146, 0.8562], ["Ti", 0.6517, 0.991, 0.9429], ["Al", 0.8405, 0.5403, 0.7923], ["Ti", 0.7853, 0.3119, 0.7207], ["O", 0.3749, 0.3751, 0.7022], ["O", 0.7598, 0.2332, 0.8547], ["O", 0.0857, 0.7557, 0.6529], ["Al", 0.4856, 0.821, 0.6683], ["O", 0.9169, 0.5113, 0.7073], ["O", 0.9958, 0.1468, 0.9097], ["Al", 0.8004, 0.8977, 0.7393], ["O", 0.187, 0.4833, 0.9104], ["O", 0.5093, 0.5546, 0.658], ["Al", 0.3316, 0.6834, 0.7229], ["Ti", 0.5333, 0.1642, 0.6841], ["O", 0.4917, 0.9841, 0.9618], ["O", 0.8787, 0.6869, 0.856], ["O", 0.8976, 0.0756, 0.7494], ["O", 0.9943, 0.493, 0.9606], ["O", 0.1458, 0.8108, 0.8591], ["O", 0.3133, 0.2751, 0.8558], ["O", 0.0807, 0.0299, 0.8019], ["Al", 0.192, 0.5474, 0.875], ["O", 0.6559, 0.8853, 0.7591], ["O", 0.6575, 0.8333, 0.9575], ["O", 0.5647, 0.013, 0.7911], ["O", 0.1876, 0.0274, 0.8995], ["Ti", 0.117, 0.8952, 0.7906], ["O", 0.0539, 0.0226, 0.9576], ["Al", 0.3473, 0.9959, 0.9458], ["O", 0.7724, 0.243, 0.7565], ["Ti", 0.9317, 0.0207, 0.8251], ["Ti", 0.3391, 0.1848, 0.8842], ["O", 0.8821, 0.4244, 0.8088], ["O", 0.6278, 0.282, 0.6557], ["O", 0.3751, 0.9458, 0.9112], ["Ti", 0.0241, 0.8523, 0.8813], ["O", 0.3376, 0.1678, 0.6597], ["O", 0.3956, 0.0817, 0.8563], ["O", 0.9979, 0.9879, 0.8612], ["Al", 0.6628, 0.7062, 0.6771], ["O", 0.018, 0.4815, 0.6574], ["Ti", 0.7451, 0.0825, 0.7741], ["O", 0.9567, 0.2919, 0.7111], ["O", 0.369, 0.4183, 0.8034], ["O", 0.6561, 0.3343, 0.9608], ["O", 0.8558, 0.7821, 0.751], ["O", 0.3934, 0.8548, 0.7448], ["O", 0.4935, 0.4352, 0.7576], ["O", 0.8188, 0.8476, 0.8141], ["O", 0.484, 0.9776, 0.6599], ["O", 0.3052, 0.5251, 0.8512], ["O", 0.6097, 0.3226, 0.7131], ["Al", 0.3404, 0.4561, 0.7659], ["O", 0.8239, 0.8375, 0.904], ["Al", 0.9755, 0.8135, 0.668], ["Ti", 0.9168, 0.3188, 0.8332], ["O", 0.4714, 0.4689, 0.9614], ["Al", 0.4809, 0.8153, 0.7729], ["Al", 0.7429, 0.6887, 0.8341], ["O", 0.0379, 0.5154, 0.8561], ["Al", 0.1269, 0.1833, 0.9338], ["O", 0.0703, 0.2877, 0.8352], ["Al", 0.254, 0.3637, 0.8344], ["Al", 0.5209, 0.4036, 0.7954], ["Al", 0.8825, 0.0097, 0.8887], ["Al", 0.3461, 0.523, 0.6765], ["O", 0.2923, 0.9488, 0.8045], ["O", 0.3785, 0.6263, 0.7557], ["O", 0.804, 0.7011, 0.6556], ["O", 0.1831, 0.8665, 0.9618], ["Ti", 0.4638, 0.074, 0.8165], ["O", 0.2002, 0.3718, 0.6573], ["O", 0.3059, 0.3079, 0.9186], ["O", 0.3708, 0.158, 0.9594], ["O", 0.5126, 0.9403, 0.8521], ["O", 0.6901, 0.5404, 0.8088], ["O", 0.6893, 0.0182, 0.9044], ["Ti", 0.7, 0.7007, 0.9286], ["Al", 0.536, 0.4298, 0.7203], ["Al", 0.0517, 0.3597, 0.6773], ["O", 0.4406, 0.7411, 0.8083], ["O", 0.9989, 0.6977, 0.8044], ["Al", 0.9363, 0.0509, 0.6806], ["O", 0.0093, 0.9783, 0.656], ["O", 0.67, 0.5324, 0.9215], ["Al", 0.0108, 0.6518, 0.8426], ["O", 0.8095, 0.8947, 0.6996], ["O", 0.5994, 0.687, 0.8505], ["O", 0.9973, 0.7611, 0.7024], ["O", 0.1384, 0.3206, 0.9592], ["O", 0.2361, 0.7652, 0.7052], ["Al", 0.0229, 0.8495, 0.9472], ["Ti", 0.5374, 0.3501, 0.9375], ["Al", 0.0431, 0.2235, 0.7341], ["O", 0.2967, 0.5945, 0.9597], ["O", 0.8495, 0.7381, 0.9615], ["O", 0.9217, 0.1783, 0.6583], ["Al", 0.6785, 0.0606, 0.867]]}, "structure_after_r2scan": {"lattice_angstrom": [[9.567, 5.524, 0.0], [-9.567, 5.524, 0.0], [0.0, 0.0, 45.461]], "sites_fractional": [["Ga", 0.0005, 0.4984, 0.617], ["Ga", 0.1614, 0.8246, 0.6159], ["Ga", 0.0017, 0.9988, 0.6151], ["Ga", 0.17, 0.3367, 0.6172], ["Ga", 0.331, 0.6642, 0.6134], ["Ga", 0.3324, 0.1686, 0.6199], ["Ga", 0.4997, 0.5046, 0.6183], ["Ga", 0.6634, 0.8331, 0.6147], ["Ga", 0.4985, 0.0003, 0.6188], ["Ga", 0.6623, 0.3282, 0.6175], ["Ga", 0.8251, 0.6657, 0.6156], ["Ga", 0.8427, 0.166, 0.6195], ["N", 0.1632, 0.6624, 0.6014], ["N", 0.3301, 0.9986, 0.6048], ["N", 0.1671, 0.168, 0.6037], ["N", 0.3343, 0.4985, 0.6018], ["N", 0.4981, 0.8366, 0.6018], ["N", 0.4984, 0.3353, 0.6041], ["N", 0.6623, 0.6663, 0.6015], ["N", 0.8342, 0.9991, 0.6031], ["N", 0.6713, 0.1633, 0.6047], ["N", 0.8308, 0.4985, 0.6048], ["N", 0.9971, 0.8303, 0.602], ["N", 0.0009, 0.3325, 0.603], ["Ga", 0.1658, 0.666, 0.5592], ["Ga", 0.3333, 0.0004, 0.561], ["Ga", 0.1678, 0.1676, 0.5605], ["Ga", 0.3338, 0.4992, 0.5596], ["Ga", 0.4999, 0.8347, 0.5595], ["Ga", 0.4993, 0.3339, 0.5609], ["Ga", 0.6654, 0.666, 0.5593], ["Ga", 0.8335, 0.0007, 0.56], ["Ga", 0.6677, 0.1656, 0.561], ["Ga", 0.8329, 0.4995, 0.5607], ["Ga", 0.9996, 0.8329, 0.5595], ["Ga", 0.0001, 0.3329, 0.5603], ["N", 0.0, 0.5, 0.546], ["N", 0.1667, 0.8333, 0.546], ["N", 0.0, 0.0, 0.546], ["N", 0.1667, 0.3333, 0.546], ["N", 0.3333, 0.6667, 0.546], ["N", 0.3333, 0.1667, 0.546], ["N", 0.5, 0.5, 0.546], ["N", 0.6667, 0.8333, 0.546], ["N", 0.5, 0.0, 0.546], ["N", 0.6667, 0.3333, 0.546], ["N", 0.8333, 0.6667, 0.546], ["N", 0.8333, 0.1667, 0.546], ["Ga", 0.0, 0.5, 0.5029], ["Ga", 0.1667, 0.8333, 0.5029], ["Ga", 0.0, 0.0, 0.5029], ["Ga", 0.1667, 0.3333, 0.5029], ["Ga", 0.3333, 0.6667, 0.5029], ["Ga", 0.3333, 0.1667, 0.5029], ["Ga", 0.5, 0.5, 0.5029], ["Ga", 0.6667, 0.8333, 0.5029], ["Ga", 0.5, 0.0, 0.5029], ["Ga", 0.6667, 0.3333, 0.5029], ["Ga", 0.8333, 0.6667, 0.5029], ["Ga", 0.8333, 0.1667, 0.5029], ["N", 0.1667, 0.6667, 0.4888], ["N", 0.3333, 1.0, 0.4888], ["N", 0.1667, 0.1667, 0.4888], ["N", 0.3333, 0.5, 0.4888], ["N", 0.5, 0.8333, 0.4888], ["N", 0.5, 0.3333, 0.4888], ["N", 0.6667, 0.6667, 0.4888], ["N", 0.8333, 1.0, 0.4888], ["N", 0.6667, 0.1667, 0.4888], ["N", 0.8333, 0.5, 0.4888], ["N", 0.0, 0.8333, 0.4888], ["N", 1.0, 0.3333, 0.4888], ["Ga", 0.1667, 0.6667, 0.4458], ["Ga", 0.3333, 1.0, 0.4458], ["Ga", 0.1667, 0.1667, 0.4458], ["Ga", 0.3333, 0.5, 0.4458], ["Ga", 0.5, 0.8333, 0.4458], ["Ga", 0.5, 0.3333, 0.4458], ["Ga", 0.6667, 0.6667, 0.4458], ["Ga", 0.8333, 1.0, 0.4458], ["Ga", 0.6667, 0.1667, 0.4458], ["Ga", 0.8333, 0.5, 0.4458], ["Ga", 0.0, 0.8333, 0.4458], ["Ga", 1.0, 0.3333, 0.4458], ["N", 0.0, 0.5, 0.4317], ["N", 0.1667, 0.8333, 0.4317], ["N", 0.0, 0.0, 0.4317], ["N", 0.1667, 0.3333, 0.4317], ["N", 0.3333, 0.6667, 0.4317], ["N", 0.3333, 0.1667, 0.4317], ["N", 0.5, 0.5, 0.4317], ["N", 0.6667, 0.8333, 0.4317], ["N", 0.5, 0.0, 0.4317], ["N", 0.6667, 0.3333, 0.4317], ["N", 0.8333, 0.6667, 0.4317], ["N", 0.8333, 0.1667, 0.4317], ["Ga", 0.0, 0.5, 0.3887], ["Ga", 0.1667, 0.8333, 0.3887], ["Ga", 0.0, 0.0, 0.3887], ["Ga", 0.1667, 0.3333, 0.3887], ["Ga", 0.3333, 0.6667, 0.3887], ["Ga", 0.3333, 0.1667, 0.3887], ["Ga", 0.5, 0.5, 0.3887], ["Ga", 0.6667, 0.8333, 0.3887], ["Ga", 0.5, 0.0, 0.3887], ["Ga", 0.6667, 0.3333, 0.3887], ["Ga", 0.8333, 0.6667, 0.3887], ["Ga", 0.8333, 0.1667, 0.3887], ["N", 0.1667, 0.6667, 0.3746], ["N", 0.3333, 1.0, 0.3746], ["N", 0.1667, 0.1667, 0.3746], ["N", 0.3333, 0.5, 0.3746], ["N", 0.5, 0.8333, 0.3746], ["N", 0.5, 0.3333, 0.3746], ["N", 0.6667, 0.6667, 0.3746], ["N", 0.8333, 1.0, 0.3746], ["N", 0.6667, 0.1667, 0.3746], ["N", 0.8333, 0.5, 0.3746], ["N", 0.0, 0.8333, 0.3746], ["N", 1.0, 0.3333, 0.3746], ["H", 0.3333, 1.0, 0.3521], ["H", 0.1667, 0.1667, 0.3521], ["H", 0.3333, 0.5, 0.3521], ["H", 0.5, 0.8333, 0.3521], ["H", 0.6667, 0.6667, 0.3521], ["H", 0.6667, 0.1667, 0.3521], ["H", 0.8333, 0.5, 0.3521], ["H", 0.0, 0.8333, 0.3521], ["H", 1.0, 0.3333, 0.3521], ["Ga", 0.9972, 0.4995, 0.9993], ["Ga", 0.1719, 0.8373, 0.0015], ["Ga", 0.0056, 0.0046, 0.9994], ["Ga", 0.1662, 0.3297, 0.0005], ["Ga", 0.3303, 0.6596, 0.9987], ["Ga", 0.3408, 0.1703, 0.0006], ["Ga", 0.5, 0.5007, 0.0015], ["Ga", 0.6682, 0.8341, 0.9992], ["Ga", 0.4992, 0.0018, 0.0005], ["Ga", 0.6681, 0.3361, 0.0005], ["Ga", 0.8342, 0.6719, 0.9996], ["Ga", 0.8316, 0.1664, 0.0005], ["N", 0.1681, 0.6674, 0.0134], ["N", 0.3366, 0.0026, 0.0154], ["N", 0.1717, 0.1678, 0.0142], ["N", 0.332, 0.4968, 0.0148], ["N", 0.498, 0.8309, 0.0128], ["N", 0.5027, 0.3371, 0.0153], ["N", 0.667, 0.6689, 0.014], ["N", 0.8362, 0.9998, 0.0135], ["N", 0.6659, 0.1682, 0.0146], ["N", 0.8346, 0.5053, 0.0137], ["N", 0.0029, 0.8362, 0.0142], ["N", 0.9992, 0.3314, 0.0141], ["Ga", 0.1671, 0.6666, 0.0566], ["Ga", 0.334, 0.0006, 0.0576], ["Ga", 0.1674, 0.1669, 0.057], ["Ga", 0.333, 0.4995, 0.0573], ["Ga", 0.4993, 0.8326, 0.0563], ["Ga", 0.5003, 0.3338, 0.0575], ["Ga", 0.667, 0.6672, 0.057], ["Ga", 0.8339, 0.9999, 0.0567], ["Ga", 0.6664, 0.167, 0.0572], ["Ga", 0.8337, 0.5011, 0.0567], ["Ga", 0.0002, 0.8338, 0.0569], ["Ga", 0.9999, 0.333, 0.0569], ["N", 0.0, 0.5, 0.0712], ["N", 0.1667, 0.8333, 0.0712], ["N", 0.0, 0.0, 0.0712], ["N", 0.1667, 0.3333, 0.0712], ["N", 0.3333, 0.6667, 0.0712], ["N", 0.3333, 0.1667, 0.0712], ["N", 0.5, 0.5, 0.0712], ["N", 0.6667, 0.8333, 0.0712], ["N", 0.5, 0.0, 0.0712], ["N", 0.6667, 0.3333, 0.0712], ["N", 0.8333, 0.6667, 0.0712], ["N", 0.8333, 0.1667, 0.0712], ["Ga", 0.0, 0.5, 0.1143], ["Ga", 0.1667, 0.8333, 0.1143], ["Ga", 0.0, 0.0, 0.1143], ["Ga", 0.1667, 0.3333, 0.1143], ["Ga", 0.3333, 0.6667, 0.1143], ["Ga", 0.3333, 0.1667, 0.1143], ["Ga", 0.5, 0.5, 0.1143], ["Ga", 0.6667, 0.8333, 0.1143], ["Ga", 0.5, 0.0, 0.1143], ["Ga", 0.6667, 0.3333, 0.1143], ["Ga", 0.8333, 0.6667, 0.1143], ["Ga", 0.8333, 0.1667, 0.1143], ["N", 0.1667, 0.6667, 0.1283], ["N", 0.3333, 1.0, 0.1283], ["N", 0.1667, 0.1667, 0.1283], ["N", 0.3333, 0.5, 0.1283], ["N", 0.5, 0.8333, 0.1283], ["N", 0.5, 0.3333, 0.1283], ["N", 0.6667, 0.6667, 0.1283], ["N", 0.8333, 1.0, 0.1283], ["N", 0.6667, 0.1667, 0.1283], ["N", 0.8333, 0.5, 0.1283], ["N", 0.0, 0.8333, 0.1283], ["N", 1.0, 0.3333, 0.1283], ["Ga", 0.1667, 0.6667, 0.1714], ["Ga", 0.3333, 1.0, 0.1714], ["Ga", 0.1667, 0.1667, 0.1714], ["Ga", 0.3333, 0.5, 0.1714], ["Ga", 0.5, 0.8333, 0.1714], ["Ga", 0.5, 0.3333, 0.1714], ["Ga", 0.6667, 0.6667, 0.1714], ["Ga", 0.8333, 1.0, 0.1714], ["Ga", 0.6667, 0.1667, 0.1714], ["Ga", 0.8333, 0.5, 0.1714], ["Ga", 0.0, 0.8333, 0.1714], ["Ga", 1.0, 0.3333, 0.1714], ["N", 0.0, 0.5, 0.1855], ["N", 0.1667, 0.8333, 0.1855], ["N", 0.0, 0.0, 0.1855], ["N", 0.1667, 0.3333, 0.1855], ["N", 0.3333, 0.6667, 0.1855], ["N", 0.3333, 0.1667, 0.1855], ["N", 0.5, 0.5, 0.1855], ["N", 0.6667, 0.8333, 0.1855], ["N", 0.5, 0.0, 0.1855], ["N", 0.6667, 0.3333, 0.1855], ["N", 0.8333, 0.6667, 0.1855], ["N", 0.8333, 0.1667, 0.1855], ["Ga", 0.0, 0.5, 0.2285], ["Ga", 0.1667, 0.8333, 0.2285], ["Ga", 0.0, 0.0, 0.2285], ["Ga", 0.1667, 0.3333, 0.2285], ["Ga", 0.3333, 0.6667, 0.2285], ["Ga", 0.3333, 0.1667, 0.2285], ["Ga", 0.5, 0.5, 0.2285], ["Ga", 0.6667, 0.8333, 0.2285], ["Ga", 0.5, 0.0, 0.2285], ["Ga", 0.6667, 0.3333, 0.2285], ["Ga", 0.8333, 0.6667, 0.2285], ["Ga", 0.8333, 0.1667, 0.2285], ["N", 0.1667, 0.6667, 0.2426], ["N", 0.3333, 1.0, 0.2426], ["N", 0.1667, 0.1667, 0.2426], ["N", 0.3333, 0.5, 0.2426], ["N", 0.5, 0.8333, 0.2426], ["N", 0.5, 0.3333, 0.2426], ["N", 0.6667, 0.6667, 0.2426], ["N", 0.8333, 1.0, 0.2426], ["N", 0.6667, 0.1667, 0.2426], ["N", 0.8333, 0.5, 0.2426], ["N", 0.0, 0.8333, 0.2426], ["N", 1.0, 0.3333, 0.2426], ["H", 0.3333, 1.0, 0.265], ["H", 0.1667, 0.1667, 0.265], ["H", 0.3333, 0.5, 0.265], ["H", 0.5, 0.8333, 0.265], ["H", 0.6667, 0.6667, 0.265], ["H", 0.6667, 0.1667, 0.265], ["H", 0.8333, 0.5, 0.265], ["H", 0.0, 0.8333, 0.265], ["H", 1.0, 0.3333, 0.265], ["O", 0.4689, 0.708, 0.6991], ["O", 0.783, 0.127, 0.9615], ["O", 0.642, 0.8338, 0.6551], ["O", 0.3437, 0.0807, 0.7101], ["Ti", 0.32, 0.8898, 0.8725], ["O", 0.514, 0.6563, 0.9135], ["Ti", 0.0731, 0.628, 0.6868], ["Al", 0.2831, 0.9183, 0.7297], ["O", 0.6669, 0.5979, 0.7082], ["O", 0.8033, 0.5025, 0.7542], ["O", 0.5154, 0.2451, 0.9055], ["O", 0.3374, 0.6704, 0.6532], ["O", 0.0262, 0.7806, 0.9129], ["O", 0.5013, 0.232, 0.8036], ["Ti", 0.4516, 0.7129, 0.8452], ["O", 0.8552, 0.1322, 0.8069], ["Al", 0.2699, 0.1887, 0.6937], ["Ti", 0.8389, 0.642, 0.7274], ["O", 0.1957, 0.5259, 0.6998], ["O", 0.6726, 0.1488, 0.7022], ["O", 0.3196, 0.7213, 0.8738], ["O", 0.0896, 0.1453, 0.7031], ["O", 0.1556, 0.9043, 0.7543], ["Al", 0.1234, 0.4578, 0.9461], ["Ti", 0.377, 0.5142, 0.9315], ["O", 0.1714, 0.3289, 0.7556], ["O", 0.8085, 0.0107, 0.8579], ["Ti", 0.644, 0.9906, 0.9431], ["Al", 0.8351, 0.5383, 0.7912], ["Ti", 0.7836, 0.3135, 0.7225], ["O", 0.3693, 0.3743, 0.7018], ["O", 0.7647, 0.2251, 0.8551], ["O", 0.0862, 0.756, 0.6534], ["Al", 0.4831, 0.8188, 0.6687], ["O", 0.9144, 0.5084, 0.7069], ["O", 0.0122, 0.149, 0.9101], ["Al", 0.7952, 0.892, 0.7395], ["O", 0.1934, 0.4811, 0.9107], ["O", 0.5058, 0.5534, 0.658], ["Al", 0.327, 0.6841, 0.7236], ["Ti", 0.5323, 0.1654, 0.6852], ["O", 0.4838, 0.9944, 0.959], ["O", 0.8528, 0.651, 0.8541], ["O", 0.8946, 0.0697, 0.7496], ["O", 0.995, 0.4799, 0.9601], ["O", 0.1207, 0.7859, 0.8579], ["O", 0.3205, 0.2791, 0.8582], ["O", 0.0876, 0.0289, 0.8052], ["Al", 0.1933, 0.542, 0.8757], ["O", 0.6525, 0.8804, 0.7597], ["O", 0.6546, 0.8369, 0.958], ["O", 0.5653, 0.0095, 0.7917], ["O", 0.2203, 0.0711, 0.9151], ["Ti", 0.1194, 0.8925, 0.7923], ["O", 0.042, 0.0177, 0.9589], ["Al", 0.3313, 0.0147, 0.9417], ["O", 0.774, 0.2414, 0.7582], ["Ti", 0.9347, 0.0147, 0.8269], ["Ti", 0.3492, 0.1874, 0.8865], ["O", 0.8894, 0.4464, 0.8141], ["O", 0.6242, 0.2801, 0.6561], ["O", 0.3544, 0.9386, 0.9088], ["Ti", 0.9762, 0.807, 0.8784], ["O", 0.3303, 0.1664, 0.6597], ["O", 0.3778, 0.0711, 0.8568], ["O", 0.0058, 0.9751, 0.8641], ["Al", 0.6613, 0.7026, 0.6768], ["O", 0.0132, 0.4784, 0.6574], ["Ti", 0.7451, 0.0781, 0.7752], ["O", 0.9524, 0.2889, 0.7115], ["O", 0.3608, 0.4078, 0.8034], ["O", 0.6586, 0.3504, 0.961], ["O", 0.846, 0.7721, 0.7511], ["O", 0.3911, 0.8561, 0.7453], ["O", 0.4843, 0.4287, 0.7572], ["O", 0.8226, 0.8422, 0.8154], ["O", 0.4843, 0.9766, 0.6604], ["O", 0.3021, 0.5201, 0.8506], ["O", 0.6056, 0.3223, 0.7136], ["Al", 0.3337, 0.4528, 0.7663], ["O", 0.8207, 0.83, 0.9042], ["Al", 0.9735, 0.8109, 0.6685], ["Ti", 0.9214, 0.3156, 0.8348], ["O", 0.5045, 0.5071, 0.9604], ["Al", 0.4778, 0.8155, 0.7733], ["Al", 0.7293, 0.6747, 0.8319], ["O", 0.0358, 0.5006, 0.8579], ["Al", 0.1449, 0.174, 0.9337], ["O", 0.0691, 0.278, 0.8366], ["Al", 0.2545, 0.3569, 0.8356], ["Al", 0.5105, 0.391, 0.7946], ["Al", 0.8868, 0.0086, 0.8918], ["Al", 0.3422, 0.5226, 0.6768], ["O", 0.293, 0.9333, 0.8058], ["O", 0.3719, 0.6233, 0.756], ["O", 0.803, 0.6979, 0.6557], ["O", 0.181, 0.8749, 0.9613], ["Ti", 0.4612, 0.065, 0.8179], ["O", 0.1956, 0.3718, 0.6576], ["O", 0.3416, 0.3371, 0.9186], ["O", 0.3741, 0.1765, 0.9608], ["O", 0.5109, 0.9427, 0.8519], ["O", 0.6798, 0.5328, 0.8061], ["O", 0.6961, 0.0151, 0.9047], ["Ti", 0.692, 0.6939, 0.9296], ["Al", 0.5294, 0.4278, 0.7201], ["Al", 0.0447, 0.3553, 0.6774], ["O", 0.4314, 0.7385, 0.8083], ["O", 0.9909, 0.6981, 0.8027], ["Al", 0.9314, 0.0472, 0.6807], ["O", 0.004, 0.9744, 0.6562], ["O", 0.6691, 0.5336, 0.9177], ["Al", 0.9923, 0.6189, 0.8394], ["O", 0.8059, 0.8905, 0.6998], ["O", 0.5938, 0.6815, 0.8492], ["O", 0.9926, 0.7578, 0.703], ["O", 0.1522, 0.3156, 0.959], ["O", 0.2325, 0.7665, 0.706], ["Al", 0.0196, 0.8526, 0.9465], ["Ti", 0.5406, 0.3601, 0.9366], ["Al", 0.0375, 0.2195, 0.7342], ["O", 0.2965, 0.5928, 0.9599], ["O", 0.8475, 0.7299, 0.9603], ["O", 0.9163, 0.1749, 0.6585], ["Al", 0.679, 0.0503, 0.8674]]}, "definitions": "The barrier for holes is the channel's valence edge less the insulator's, and that for electrons is the insulator's conduction edge less the channel's. By our own rule, the glass's valence edge passes over one filled level for every 20 anions, which in oxides usually puts it 0.2 to 0.7 eV under the highest, and with nitrogen can put it further. Its conduction edge passes over up to as many empty levels that are spread over fewer than ten atoms.", "run_times": ["r²SCAN and HSE06 on the channel's crystal (4 atoms): 11 s on 16 vCPUs (Intel Xeon).", "melt, quench and vibrations of the glass with PET-MAD, 6 runs (116 atoms): 2,642 to 3,675 s each on 4 vCPUs (AMD EPYC).", "r²SCAN relaxation of the glass in the DFT code, 6 runs (116 atoms): 158 to 396 s each on 16 vCPUs (AMD EPYC, Intel Xeon).", "levels of the glass in the DFT code, once with HSE06 and twice with dielectric-dependent PBE0, 6 runs (116 atoms): 231 to 496 s each on 16 vCPUs (AMD EPYC, Intel Xeon).", "melt and quench of the insulator on the channel with PET-MAD, 10 runs (293 atoms): 660 to 1,867 s each on 16 vCPUs (AMD EPYC, Intel Xeon).", "r²SCAN relaxation of the stack in the DFT code, 10 runs (383 atoms): 359 to 759 s each on 16 vCPUs (AMD EPYC, Intel Xeon)."]}